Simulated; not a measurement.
{"material": "amorphous Ge₅₀Sb₅Se₂₇Te₁₈", "nominal_atomic_percent": {"Ge": 50.0, "Sb": 5.0, "Se": 27.0, "Te": 18.0}, "how_its_cells_were_made": "A learned potential (a NEP) cooled 6 melts of about 100 atoms (starting temperature 1200 K) at 0.7 K/ps, under 0.3 GPa, and another, PET-MAD, annealed them. VASP, in r²SCAN+rVV10 without spin, then relaxed each glass's atoms and volume at 0 K. The melts were cooled under a load, which was chosen to bring six trial glasses near their measured densities. So fast a quench leaves more disorder than a real glass has, and the composition may really crystallise or unmix.", "cells": 6, "density": {"method": "The volume that VASP's r²SCAN+rVV10 gave after the learned potential's quench.", "known_error": "It was about 4% under the measured density in 32 chalcogenide glasses and films.", "g_per_cm3": 5.14}, "thermal_conductivity": {"method": "Calculated by the harmonic theory of Allen and Feldman, in r²SCAN+rVV10 without spin, by our plane-wave PAW DFT code. That relaxed each cell's atoms again at its volume, to 0.003 eV/Å, and found its force constants by perturbation theory, at 300 eV and Γ. They were interpolated to 4×4×4 wavevectors. The long-ranged forces of the Born charges are left out in every cell, and the levels there are smeared by 0.05 eV. A mode's diffusivity sums its couplings to the others by the heat flux, and we gave that sum's delta function a Gaussian's standard deviation of 0.37 to 0.39 meV, which is four spacings of the lower half of the modes. The modes have Bose–Einstein statistics, and the structure is frozen at every temperature. Anharmonicity, the long free paths of sound waves, any electrons' heat and a film's interfaces are left out.", "known_error": "It usually reads low, and it failed its check on changes. For about 35 chalcogenide glasses and films at room temperature, it gave a median of about 0.75 of the measured value, and 0.6 to 1.15 for eight in ten. Most bulk selenides read about 0.7, as did Ge₂Sb₂Te₅, the best-measured film, while one laboratory's films and two Te-rich glasses mostly read high. It followed the changes among bulk Ge–Ga–Se glasses, but among like tellurides it did worse than assuming none. Other temperatures are unchecked, and many such glasses soften or crystallise below 600 K.", "numerical_tests": "In tests on about ten chalcogenide cells, another k-point moved the value at 300 K by up to 4%, and the recommended 500 eV by about 1% at most. Leaving out the Born charges' forces lowered it by 2 to 6%. VASP's force constants, with our own sum, gave 7% more in one cell. Twice the atoms moved GeSe₂'s by −1 ± 3%.", "at_300_k_w_per_m_k": 0.184, "its_standard_error_over_the_cells": 0.002, "by_cell_at_300_k_w_per_m_k": {"1": 0.182, "2": 0.176, "3": 0.192, "4": 0.188, "5": 0.181, "6": 0.183}, "thermal_diffusivity_at_300_k_mm2_per_s": 0.13, "by_temperature_w_per_m_k": {"100 K": 0.166, "150 K": 0.176, "200 K": 0.18, "250 K": 0.182, "300 K": 0.184, "400 K": 0.185, "500 K": 0.185, "600 K": 0.186}, "notes_on_the_results": {"cautions": ["Cell 5: Its response to a field was very uneven, or off by over 10% by the program's estimate, so it was run again without the field.", "Cell 6: Its response to a field was very uneven, or off by over 10% by the program's estimate, so it was run again without the field."]}}, "minimum_thermal_conductivity": {"method": "Cahill and Pohl's formula, for comparison, with the speeds of sound from Voigt's averages of VASP's r²SCAN+rVV10 elastic constants. For those a learned potential proposed how the ions follow a strain.", "known_error": "It reads high. For about 35 chalcogenides, the value at 300 K was a median 1.3 times the measured one, and 1.1 to 2.1 for eight in ten. Such cells' Young's moduli average about 14% under the measured ones, so the speeds are probably a little low.", "longitudinal_and_transverse_speeds_km_per_s": [2.78, 1.53], "at_300_k_w_per_m_k": 0.34, "at_high_temperature_w_per_m_k": 0.35}, "thermodynamics": {"method": "Our harmonic sums over the same r²SCAN+rVV10 modes of our DFT code, at constant volume.", "known_error": "They weren't checked against measurements. They leave out anharmonicity, expansion, the glass transition and the configurational entropy.", "heat_capacity_j_per_g_k": {"100 K": 0.209, "150 K": 0.245, "200 K": 0.262, "250 K": 0.271, "300 K": 0.276, "400 K": 0.281, "500 K": 0.283, "600 K": 0.285}, "vibrational_entropy_at_300_k_j_per_k_and_mole_of_atoms": 41.8, "zero_point_energy_mev_per_atom": 24.6}, "vibrations": {"method": "Our sums over the same harmonic r²SCAN+rVV10 modes and Allen–Feldman diffusivities of our DFT code, with the cells pooled. A participation ratio is 1 where all atoms share a mode's energy equally.", "known_error": "They weren't checked against measurements. In four cells of various glasses, VASP's wavenumbers agreed within about 5 cm⁻¹ (root mean square). So small a cell describes the lowest band poorly, and overstates a localised mode's participation ratio.", "columns": ["per cent of the modes", "their mean diffusivity in mm²/s", "per cent of the conductivity at 300 K", "their mean participation ratio at Γ"], "by_wavenumber_per_cm": {"0 to 20": [1.5, 0.653, 7.7, 0.24], "20 to 40": [7.2, 0.335, 19.5, 0.41], "40 to 60": [11.4, 0.245, 22.4, 0.46], "60 to 80": [12.7, 0.189, 19.1, 0.49], "80 to 100": [11.0, 0.139, 12.2, 0.45], "100 to 120": [6.9, 0.095, 5.1, 0.34], "120 to 140": [5.6, 0.067, 2.9, 0.25], "140 to 160": [6.9, 0.061, 3.2, 0.25], "160 to 180": [6.6, 0.045, 2.3, 0.21], "180 to 200": [6.5, 0.037, 1.8, 0.19], "200 to 220": [6.7, 0.032, 1.6, 0.18], "220 to 240": [6.4, 0.026, 1.2, 0.15], "240 to 260": [5.3, 0.017, 0.7, 0.11], "260 to 280": [3.6, 0.01, 0.2, 0.08], "280 to 300": [1.6, 0.004, 0.0, 0.05], "300 to 320": [0.1, 0.0, 0.0, 0.03]}}, "run_times": ["r²SCAN+rVV10 relaxation, perturbation theory and Allen–Feldman sums in our DFT code, 6 runs (99 to 101 atoms): 583 to 1,820 s each on 16 vCPUs (AMD EPYC).", "r²SCAN+rVV10 relaxation, perturbation theory with a field and Allen–Feldman sums in our DFT code, 2 runs (99 to 101 atoms): 705 to 1,088 s each on 16 vCPUs (AMD EPYC)."]}